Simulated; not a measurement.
{"formula": "MnCr2Se3S", "space_group": "Cm", "property": "band gap and magnetic moments under pressure", "method": {"name": "r²SCAN, from cells of slightly less and more volume with the shape and atoms relaxed, at 0 K", "program": "dft", "known_error": "In our tests of r²SCAN on nine mostly stiff crystals without moments, the gap's dE/d ln V was on average 1.0 eV from the measured one and its dE/dP 7 meV per GPa, though a soft crystal's error per GPa can be many times that, and those tests say nothing of a magnet's slopes."}, "notes": ["The remaining notes are on the crystal's structure and ground state.", "r²SCAN can choose the wrong magnetic order, or give one to a crystal that really has none."], "caution": "Some of these results are doubtful; see the notes after them.", "structure": {"cell": {"a": 13.469, "b": 3.651, "c": 6.307, "beta": 116.4}, "sites": [["Mn", "2a", 0, 0, 0], ["Cr", "2a", 0.2494, 0, 0.2541], ["Cr", "2a", 0.735, 0, 0.7711], ["Se", "2a", 0.3581, 0, 0.7086], ["Se", "2a", 0.6286, 0, 0.3158], ["Se", "2a", 0.865, 0, 0.2079], ["S", "2a", 0.1357, 0, 0.8337]], "relaxed_in": "r²SCAN", "starting_structure": "a calculated one from the Materials Project"}, "values": {"gap_slope_with_pressure_meV_per_GPa": -7.4, "gap_slope_with_log_volume_eV": 0.47, "least_direct_gap_slope_with_log_volume_eV": 0.73, "log_moment_slope_with_log_volume": 0.35, "hydrostatic_bulk_modulus_GPa": 63.1}, "ground_state": {"method": "r²SCAN", "program": "dft", "energy_above_hull_meV_per_atom": 30, "band_gap_eV": 0.85, "magnetic_order": "antiferromagnetic"}, "notes_on_the_results": {"notes": ["With 2% less and more volume (steps of 0.02 in ln V), and the shape and atoms relaxed, in the same magnetic order, the pressure changes by +1.31 and −1.21 GPa, which is a bulk modulus of 63.1 GPa. Each 1% of volume changes a by 0.39%, b by 0.25% and c by 0.29%, and the angles too.", "The r²SCAN gap changes by −11 meV when squeezed and by +8 meV when stretched, so dE/d ln V is 0.47 eV and dE/dP is −7.4 meV per GPa.", "The least direct gap changes by −16 meV when squeezed and by +13 meV when stretched, so its dE/d ln V is 0.73 eV and its dE/dP is −11.5 meV per GPa.", "The integral of the spin density's size, which is 1.64 μB per atom, changes by −0.71% when squeezed and by +0.70% when stretched, so d ln m/d ln V is 0.35.", "A slope of under 1 eV in the volume is within the method's error, so even its sign is unsure.", "The remaining notes are on the crystal's structure and ground state.", "Without a U, the gap in r²SCAN of a compound with moments on an open d shell can be several times too narrow."]}, "run_times": {"this_property": ["r²SCAN relaxation in a fixed cell, 7 runs (14 atoms, 150 k-points, spin-polarised): from 31 s (3 steps) to 54 s (4 steps) on 16 vCPUs (AMD EPYC), summing to 5.0 min.", "r²SCAN single point with band energies, 3 runs (14 atoms, 150 k-points, bands at 44 k-points, spin-polarised): 23 to 28 s each on 16 vCPUs (AMD EPYC), summing to 75 s.", "Together these used 1.7 vCPU-hours."]}}